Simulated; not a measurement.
{"formula": "Pt14AuIn", "space_group": "Amm2", "property": "relaxed structure and formation energy", "method": {"name": "r²SCAN", "program": "dft", "known_error": "On alloys and other crystals with few anions or none in our tests, it missed measured formation enthalpies by 0.05 eV per atom and volumes by 1.5% on average. Its competing phases and elements may have used any of our builds. Put on one zero, their energies agreed within 0.13 meV per atom in nine of ten, but about one magnetic run in fifty ended in another state."}, "notes": ["A learned potential took the relaxation's first steps, and DFT finished it. No distortion of lower symmetry was looked for, except any that an order of spins or orbitals brings, so the crystal may be unstable against one.", "The values with spin–orbit coupling rest on a further run, with no atom moved. All the others leave it out.", "The hull is built from a list of measured and predicted phases of these elements, in the same method. Most of those were relaxed by a learned potential and then loosely by DFT, which in a few left the potential's cell as it was.", "In our tests the cohesive energies of 22 transition metals missed by 0.4 eV per atom on average, and a compound carries its elements' errors in proportion.", "The states at the Fermi level are averaged over about 0.1 eV.", "A label such as Pt1 counts that element's sites, in the structure's order.", "The formation energy is relative to fcc Pt, fcc Au and tetragonal In.", "Our list of phases has no other structure of this formula, so none was compared."], "structure": {"cell": {"a": 9.347, "b": 5.557, "c": 9.657}, "sites": [["Pt", "2a", 0, 0, 0], ["Pt", "2a", 0, 0, 0.5002], ["Pt", "4c", 0.2489, 0, 0.1603], ["Pt", "4c", 0.2509, 0, 0.6606], ["Pt", "4d", 0, 0.2499, 0.7498], ["Pt", "4e", 0.5, 0.2493, 0.0712], ["Pt", "8f", 0.2481, 0.2499, 0.9117], ["Au", "2b", 0.5, 0, 0.3215], ["In", "2b", 0.5, 0, 0.823]], "relaxed_in": "r²SCAN", "before_relaxation": {"source": "a calculated one from the Alexandria database", "space_group": "Amm2", "cell": {"a": 9.397, "b": 5.619, "c": 9.742}, "sites": [["Pt", "2a", 0, 0, 0], ["Pt", "2a", 0, 0, 0.5001], ["Pt", "4c", 0.2487, 0, 0.1638], ["Pt", "4c", 0.2504, 0, 0.6639], ["Pt", "4d", 0, 0.2497, 0.7497], ["Pt", "4e", 0.5, 0.249, 0.078], ["Pt", "8f", 0.2473, 0.2497, 0.9151], ["Au", "2b", 0.5, 0, 0.3284], ["In", "2b", 0.5, 0, 0.8293]]}}, "values": {"formation_energy_eV_per_atom": -0.054, "energy_above_hull_meV_per_atom": 54, "cohesive_energy_eV_per_atom": 5.39, "band_gap_eV": 0.0, "states_at_fermi_level_per_eV_per_atom": 1.38, "unenhanced_sommerfeld_coefficient_mJ_per_K2_per_mol_of_atoms": 3.25, "density_g_per_cm3": 20.15, "volume_Å3_per_atom": 15.68, "magnetic_order": "none", "formation_energy_with_spin_orbit_eV_per_atom": -0.053, "band_gap_with_spin_orbit_eV": 0.0, "states_at_fermi_level_with_spin_orbit_per_eV_per_atom": 1.26, "dimensions_of_bonding": 3, "is_polar": true, "nearest_neighbours_Å": {"Pt–In": 2.77, "Pt–Pt": 2.77, "Au–In": 2.78}, "neighbours": {"Pt1, Pt2 and Pt5": "12 Pt at 2.78 to 2.86 Å [anticuboctahedron]", "Pt3": "11 Pt at 2.77 to 2.86 Å and 1 Au at 2.82 Å [cuboctahedron]", "Pt4": "11 Pt at 2.78 to 2.86 Å and 1 In at 2.81 Å [cuboctahedron]", "Pt6": "2 In at 2.77 and 2.80 Å, 8 Pt at 2.77 to 2.86 Å and 2 Au at 2.78 and 2.79 Å [anticuboctahedron]", "Pt7": "10 Pt at 2.77 to 2.84 Å, 1 In at 2.86 Å and 1 Au at 2.87 Å [cuboctahedron]", "Au": "2 In at 2.78 Å and 10 Pt at 2.78 to 2.87 Å [anticuboctahedron]", "In": "10 Pt at 2.77 to 2.86 Å and 2 Au at 2.78 Å [anticuboctahedron]"}, "lowest_mixture_of_other_formulas": [{"formula": "Pt", "share_of_atoms": 0.688}, {"formula": "Pt3In", "space_group": "Pm-3m", "share_of_atoms": 0.25, "formation_energy_eV_per_atom": -0.433, "structure_is_from": "the Materials Project"}, {"formula": "Au", "share_of_atoms": 0.062}], "energy_above_that_mixture_meV_per_atom": 54}, "notes_on_the_results": {"notes": ["No lower state came from starting with parallel or opposed spins."]}, "run_times": {"relaxation_and_ground_state": ["The learned potential PET-MAD, first guess at the structure, which DFT may not use (16 atoms): 11 s on 4 vCPUs (AMD EPYC).", "r²SCAN single point, 2 runs (16 atoms): 51 s (144 k-points, light settings) and 94 s (48 k-points, spin-polarised) on 4 vCPUs (Intel Xeon).", "r²SCAN single point, 22 runs (16 atoms): from 17 s to 77 s (both of those: 144 k-points, spin-polarised, light settings) on 16 vCPUs, summing to 16 min.", "r²SCAN relaxation, 2 runs (16 atoms): 36 s (180 k-points, 5 steps) and 78 s (864 k-points, 4 steps) on 16 vCPUs (Intel Xeon).", "r²SCAN single point with band energies (16 atoms, 180 k-points, bands at 154 k-points): 91 s on 16 vCPUs (Intel Xeon).", "r²SCAN single point with density of states (16 atoms, 81 k-points, 648-point k-mesh for the density of states): 18 s on 16 vCPUs (AMD EPYC).", "r²SCAN+SOC single point with density of states (16 atoms, 81 k-points, 648-point k-mesh for the density of states): 91 s on 16 vCPUs (Intel Xeon).", "Together these used 5.8 vCPU-hours."]}}